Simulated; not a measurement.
{"formula": "C7H7ClO4", "space_group": "P-1", "property": "Bader charges", "method": {"name": "r²SCAN+rVV10, with Bader's analysis of the density", "program": "our DFT code", "known_error": "In our tests on over 100 crystals, our DFT code's and VASP's mean charges of an element differed by 0.01 e in the median, and by about 0.3 e at most, in perchlorates, where our DFT code's match a calculation with all the electrons."}, "notes": ["Sites are numbered by element in the order of the structure's list, and are given only where an element's atoms differ by 0.05 e or more.", "A Bader charge is not an oxidation state: in a salt it's usually smaller, and in an alloy it also counts how the atoms share the space.", "Our own script averages the atoms' charges, and gives any maximum of the density on a bond between two like atoms of a non-metal or metalloid to those atoms.", "The remaining notes are on the crystal's structure and ground state.", "In a crystal of molecules, the gap in r²SCAN+rVV10 was typically 35 to 45% narrower than by G₀W₀ in our tests."], "structure": {"cell": {"a": 3.636, "b": 8.094, "c": 12.928, "alpha": 81.23, "beta": 87.25, "gamma": 82.6}, "sites": [["C", "2i", -0.0058, 0.2509, 0.256], ["C", "2i", 0.0437, 0.9195, 0.7076], ["C", "2i", 0.0907, 0.6817, 0.8476], ["C", "2i", 0.1328, 0.3539, 0.326], ["C", "2i", 0.159, 0.0202, 0.775], ["C", "2i", 0.2067, 0.7834, 0.9128], ["C", "2i", 0.2385, 0.9525, 0.8774], ["H", "2i", 0.0622, 0.5511, 0.8756], ["H", "2i", 0.1198, 0.1003, 0.4259], ["H", "2i", 0.1874, 0.1511, 0.7462], ["H", "2i", 0.2782, 0.5708, 0.3386], ["H", "2i", 0.2888, 0.7953, 0.4039], ["H", "2i", 0.327, 0.0317, 0.9293], ["H", "2i", 0.4304, 0.3383, 0.5337], ["O", "2i", 0.0333, 0.0102, 0.3917], ["O", "2i", 0.174, 0.5083, 0.2856], ["O", "2i", 0.2097, 0.2946, 0.4183], ["O", "2i", 0.444, 0.6889, 0.3999], ["Cl", "2i", 0.3165, 0.7004, 0.0412]], "relaxed_in": "r²SCAN+rVV10", "starting_structure": "a measured one from the Crystallography Open Database"}, "values": {"mean_charges_e": {"C": 0.33, "H": 0.42, "O": -1.24, "Cl": -0.25}, "charges_of_unlike_sites_e": {"C1": 0.0, "C2": 0.56, "C3": 0.03, "C4": 1.64, "C5": 0.01, "C6": 0.05, "C7": 0.01, "H1": 0.12, "H2": 0.65, "H3": 0.11, "H4": 0.67, "H5": 0.63, "H6": 0.09, "H7": 0.64}, "mean_basin_volumes_Å3": {"C": 8.9, "H": 3.5, "O": 17.5, "Cl": 27.8}}, "ground_state": {"method": "r²SCAN+rVV10", "program": "our DFT code", "energy_above_hull_meV_per_atom": 173, "magnetic_order": "none"}, "notes_on_the_results": {"notes": ["The remaining notes are on the crystal's structure and ground state.", "Its volume ends 5% smaller than in the measured structure from which it began. The calculation leaves out thermal and zero-point expansion."]}, "run_times": {"this_property": ["Our DFT code, r²SCAN+rVV10 single point with Bader charges (38 atoms, 120 k-points): 23 s on 16 vCPUs (AMD EPYC)."]}}